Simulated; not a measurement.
{"formula": "ScPO4", "space_group": "I4_1/amd", "property": "relaxed structure and ground state", "method": {"name": "BLYP", "program": "dft", "in_general": "The crystal is relaxed with density functional theory in a plane-wave PAW code, using BLYP, a GGA functional, with spin. DFT starts from a learned potential's guess (PET-MAD or PET-OMat) where that lies near the starting structure, and from the starting structure too where the guess goes far. A few collinear magnetic orders are tried wherever a moment survives, and the relaxation keeps the starting symmetry unless such an order lowers it. All this is at 0 K, for perfectly ordered crystals, without zero-point energy, spin–orbit coupling, a Hubbard U or long-range dispersion forces."}, "structure": {"origin_choice": 2, "cell": {"a": 6.721, "c": 5.867}, "sites": [["Sc", "4a", 0, 0.75, 0.125], ["P", "4b", 0, 0.25, 0.375], ["O", "16h", 0, 0.0717, 0.2057]], "relaxed_in": "BLYP", "starting_structure": "a measured one from the Crystallography Open Database", "before_relaxation": {"space_group": "I4_1/amd", "origin_choice": 2, "cell": {"a": 6.589, "c": 5.806}, "sites": [["Sc", "4a", 0, 0.75, 0.125], ["P", "4b", 0, 0.25, 0.375], ["O", "16h", 0, 0.07, 0.2067]]}}, "values": {"volume_Å3_per_atom": 11.04, "density_g_per_cm3": 3.51, "formation_energy_eV_per_atom": -2.912, "band_gap_eV": 4.37, "least_direct_gap_eV": 4.54, "magnetic_order": "none"}, "measured": ["Measured at an unlisted temperature: a = 6.589 Å and c = 5.806 Å (Bernhard et al., American Mineralogist 83, 625, 1998; COD 9001949). The relaxed volume is 5.1% larger. In the measured cell, the relaxed fractional coordinates put every atom within 0.02 Å of its measured place."], "notes_on_the_results": {"notes": ["Relaxed ScPO₄: space group I4_1/amd, 12 atoms in the primitive cell, 11.04 Å³ per atom, 3.51 g/cm³", "Neighbours: Sc has 8 O (4 at 2.21 and 4 at 2.28 Å) [distorted ScO₈ triangular dodecahedron]. P has 4 O at 1.56 Å. O has 1 P at 1.56 Å and 2 Sc at 2.21 and 2.28 Å. The shortest Sc–Sc distance is 3.67 Å.", "Formation energy: −2.912 eV per atom, from hcp Sc (space group P6_3/mmc), black P (space group Cmce; measured enthalpies usually start from red P or else from white P, which lies higher) and O₂ molecules.", "Magnetism: no moments survive from a start with parallel spins.", "Band gap (BLYP): 4.37 eV, indirect, from Γ to a point near k = (0.57, 0.43, 0.43). The least direct gap is 4.54 eV, at Γ. Here k is in the reciprocal axes of the conventional cell."]}, "run_times": {"this_calculation": ["BLYP single point, 2 runs (12 atoms): 5 s (72 k-points, spin-polarised) and 5 s (7×7×7 k-mesh) on 4 vCPUs (Intel Xeon).", "BLYP relaxation (12 atoms, 72 k-points, 7 steps): 7 s on 4 vCPUs (Intel Xeon).", "BLYP single point with band energies, 2 runs (12 atoms, 4×4×4 k-mesh): 5 s (bands at 16 k-points) and 6 s (bands at 51 k-points) on 4 vCPUs (Intel Xeon).", "Together these used 1.9 vCPU-minutes."]}}